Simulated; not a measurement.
{"formula": "Y14ScIn", "space_group": "P4/mmm", "property": "relaxed structure and formation energy", "method": {"name": "r²SCAN", "program": "dft", "known_error": "On alloys and other crystals with few anions or none in our tests, it missed measured formation enthalpies by 0.05 eV per atom and volumes by 1.5% on average. Its competing phases and elements may have used any of our builds. Put on one zero, their energies agreed within 0.13 meV per atom in nine of ten, but about one magnetic run in fifty ended in another state."}, "notes": ["A learned potential took the relaxation's first steps, and DFT finished it. No distortion of lower symmetry was looked for, except any that an order of spins or orbitals brings, so the crystal may be unstable against one.", "The hull is built from a list of measured and predicted phases of these elements, in the same method. Most of those were relaxed by a learned potential and then loosely by DFT, which in a few left the potential's cell as it was.", "In our tests the cohesive energies of 22 transition metals missed by 0.4 eV per atom on average, and a compound carries its elements' errors in proportion.", "The states at the Fermi level are averaged over about 0.1 eV.", "A label such as Y1 counts that element's sites, in the structure's order.", "The formation energy is relative to hcp Y (ferromagnetic in r²SCAN, unlike the real metal; the moments lower that metal by about 40 meV per Y atom), hcp Sc (ferromagnetic in r²SCAN, unlike the real metal; the moments lower that metal by about 40 meV per Sc atom) and tetragonal In.", "Our list of phases has no other structure of this formula, so none was compared.", "r²SCAN can give a metal moments that are too large, or that the real one lacks, and can choose the wrong order."], "values": {"formation_energy_eV_per_atom": -0.017, "energy_above_hull_meV_per_atom": 77, "cohesive_energy_eV_per_atom": 4.02, "band_gap_eV": 0.0, "states_at_fermi_level_per_eV_per_atom": 0.84, "unenhanced_sommerfeld_coefficient_mJ_per_K2_per_mol_of_atoms": 1.98, "density_g_per_cm3": 4.58, "volume_Å3_per_atom": 31.84, "magnetic_order": "antiferromagnetic", "kind_of_order_is_decided_in_this_method": true, "net_moment_μB_per_formula_unit": 0.0, "dimensions_of_bonding": 3, "is_polar": false, "nearest_neighbours_Å": {"Y–Sc": 3.5, "Y–In": 3.51, "Y–Y": 3.51}, "neighbours": {"Y1, Y2 and Y4": "12 Y at 3.56 to 3.61 Å [cuboctahedron]", "Y3": "8 Y at 3.51 Å, 2 Sc at 3.56 Å and 2 In at 3.56 Å [cuboctahedron]", "Y5": "1 Sc at 3.50 Å, 10 Y at 3.51 to 3.61 Å and 1 In at 3.51 Å [cuboctahedron]", "Sc": "12 Y (8 at 3.50 and 4 at 3.56 Å) [cuboctahedron]", "In": "12 Y (8 at 3.51 and 4 at 3.56 Å) [cuboctahedron]"}, "lowest_mixture_of_other_formulas": [{"formula": "Y", "share_of_atoms": 0.792}, {"formula": "Y2In", "space_group": "P6_3/mmc", "share_of_atoms": 0.125, "formation_energy_eV_per_atom": -0.495, "structure_is_from": "the Materials Project"}, {"formula": "Sc3In", "space_group": "P6_3/mmc", "share_of_atoms": 0.083, "formation_energy_eV_per_atom": -0.382, "structure_is_from": "the Materials Project"}], "energy_above_that_mixture_meV_per_atom": 77}, "structure": {"cell": {"a": 7.125, "c": 10.036}, "sites": [["Y", "1a", 0, 0, 0], ["Y", "1c", 0.5, 0.5, 0], ["Y", "2e", 0, 0.5, 0.5], ["Y", "2f", 0, 0.5, 0], ["Y", "8r", 0.2493, 0.2493, 0.2571], ["Sc", "1b", 0, 0, 0.5], ["In", "1d", 0.5, 0.5, 0.5]], "relaxed_in": "r²SCAN", "before_relaxation": {"source": "a calculated one from the Alexandria database", "space_group": "P4/mmm", "cell": {"a": 7.039, "c": 10.023}, "sites": [["Y", "1a", 0, 0, 0], ["Y", "1c", 0.5, 0.5, 0], ["Y", "2e", 0, 0.5, 0.5], ["Y", "2f", 0, 0.5, 0], ["Y", "8r", 0.2491, 0.2491, 0.2565], ["Sc", "1b", 0, 0, 0.5], ["In", "1d", 0.5, 0.5, 0.5]]}}, "run_times": {"relaxation_and_ground_state": ["The learned potential PET-MAD, first guess at the structure, which DFT may not use (16 atoms): 9 s on 4 vCPUs (AMD EPYC).", "r²SCAN single point, 6 runs (16 atoms): from 24 s (64 k-points, light settings) to 5.2 min (64 k-points, spin-polarised, light settings) on 4 vCPUs (Intel Xeon), summing to 14 min.", "r²SCAN single point, 13 runs (spin-polarised): from 41 s (16 atoms, 64 k-points, light settings) to 4.2 min (32 atoms, 32 k-points, light settings) on 16 vCPUs (Intel Xeon), summing to 25 min.", "r²SCAN relaxation, 2 runs (spin-polarised): 1.9 min (16 atoms, 72 k-points, 4 steps) and 2.2 min (32 atoms, 36 k-points, 5 steps) on 16 vCPUs (Intel Xeon).", "r²SCAN single point with band energies (32 atoms, 256 k-points, bands at 42 k-points, spin-polarised): 4.0 min on 16 vCPUs (Intel Xeon).", "Together these used 9.8 vCPU-hours."]}}